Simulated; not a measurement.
{"formula": "Ni2VO3(PO4)", "space_group": "Cm", "property": "piezoelectric response", "method": {"name": "r²SCAN+U (U = 2.4 eV on Ni and 1 eV on V), from the Berry phases and stresses of strained cells, the Born charges and the vibrations at Γ, at 0 K, with those charges from Berry phases, and with the electronic permittivity in HSE06, in its magnetic order", "program": "dft", "known_error": "In our tests of r²SCAN on three crystals like wurtzite, d₃₃ was 2 to 20% from the measured one, and a soft crystal's coefficients, or those whose electrons' and atoms' parts largely cancel, can be much further off; none of those tests was on a magnet."}, "notes": ["Perturbation theory here doesn't take r²SCAN with spin, so the electronic permittivity, on which k² and g rest in part, is HSE06's. In our tests HSE06's electronic permittivity was 5% below the measured one in MnO, and 7 to 25% below PBEsol+U's in four oxides.", "The coefficients are the independent ones of one domain, in Voigt's notation, with x along a and y in the plane of a and b. e is for a held strain, and d for a free crystal. Both change sign in the inverted crystal.", "The remaining notes are on the crystal's structure and ground state.", "In our tests on oxides of divalent Mn or Ni, the gap in r²SCAN with a U was mostly too narrow, by up to 1.8 eV.", "r²SCAN+U can choose the wrong magnetic order, or give one to a crystal that really has none."], "values": {"largest_longitudinal_e_C_per_m2": 1.42, "largest_longitudinal_d_pC_per_N": 8.7, "largest_shear_d_pC_per_N": 12.1, "size_of_hydrostatic_d_pC_per_N": 3.2, "largest_longitudinal_g_mV_m_per_N": 65.3, "largest_thickness_coupling_k2_percent": 6.9, "largest_shear_thickness_coupling_k2_percent": 6.5, "largest_clamped_film_e31f_C_per_m2": 0.91, "largest_harvesting_figure_GPa": 6.4, "e_C_per_m2": {"e11": 1.31, "e12": -0.12, "e13": -0.04, "e15": -0.4, "e24": -0.19, "e26": -0.05, "e31": -0.17, "e32": -0.12, "e33": 0.41, "e35": 0.09}, "d_pC_per_N": {"d11": 7.7, "d12": -1.6, "d13": -2.9, "d15": -6.2, "d24": -2.2, "d26": -0.9, "d31": -1.7, "d32": -2.7, "d33": 4.2, "d35": 2.0}, "elastic_constants_GPa": {"C11": 232, "C12": 82.2, "C13": 103, "C22": 189, "C23": 117, "C33": 214, "C44": 85.9, "C55": 65.0, "C66": 48.2, "C15": 6.8, "C25": 18.5, "C35": 5.4, "C46": 3.4}}, "structure": {"cell": {"a": 6.29, "b": 8.38, "c": 4.728, "beta": 102.01}, "sites": [["Ni", "4b", 0, 0.1858, 0], ["V", "2a", 0.2584, 0, 0.5961], ["P", "2a", 0.7313, 0, 0.4045], ["O", "2a", 0.1291, 0, 0.2392], ["O", "2a", 0.5309, 0, 0.5425], ["O", "2a", 0.9213, 0, 0.6756], ["O", "4b", 0.2335, 0.3485, 0.2237], ["O", "4b", 0.2624, 0.1729, 0.7867]], "relaxed_in": "r²SCAN+U (U = 2.4 eV on Ni and 1 eV on V)", "starting_structure": "a calculated one from the Open Quantum Materials Database"}, "ground_state": {"method": "r²SCAN+U", "program": "dft", "energy_above_hull_meV_per_atom": 20, "magnetic_order": "antiferromagnetic"}, "notes_on_the_results": {"notes": ["The longitudinal e is largest in size along (x, y, z) = (−0.98, 0.00, 0.22), at −1.42 C/m². Of that, −0.01 comes from the electrons with the atoms held, and −1.41 from the atoms' shifts, to which the vibration at 344 cm⁻¹ (53% O, 32% V and 13% Ni, by kinetic energy) gives −0.87.", "A plate's most nearly longitudinal thickness vibration has a coupling k² of up to 6.9%, with the plate's normal along (x, y, z) = (−0.98, 0.00, 0.21). Along it, the static permittivity with the cell held is 13.5, and the stiffness against stretching is 227 GPa. A shear thickness vibration's k² is up to 6.5%, with the normal along (x, y, z) = (−0.59, 0.00, 0.80). Its motion is along (x, y, z) = (0.78, 0.00, 0.62), with an e of 0.69 C/m² in size and a stiffness at zero field of 60.0 GPa. The static permittivity along that normal is 12.8.", "In a film that its substrate holds in the plane, the transverse coefficient e₃₁,f, which is the charge on its faces for a stretch in the plane, is up to 0.91 C/m² in size, with the film's normal along (x, y, z) = (−0.94, 0.00, 0.33). With that normal, e₃₁,f is +0.91 C/m² for a stretch along (x, y, z) = (0.33, 0.00, 0.94), against +0.54 for one across that. Of the +0.91, +0.12 comes from the electrons with the atoms held, and +0.79 from the atoms' shifts, to which the vibration at 344 cm⁻¹ (53% O, 32% V and 13% Ni, by kinetic energy) gives +0.46. The harvesting figure e₃₁,f²/ε is up to 6.4 GPa, with the normal along (x, y, z) = (−0.95, 0.00, 0.33), where the film's relative permittivity is 14.7.", "In size, the largest longitudinal d is 8.7 pC/N, along (x, y, z) = (−0.97, 0.00, 0.24). The largest voltage coefficient g of a plate with electrodes on its faces, which is d over the free crystal's permittivity, both along its normal, is 65.3 mV m/N, along (x, y, z) = (−0.98, 0.00, 0.20). The largest shear coefficient of any cut is 12.1 pC/N in size, with the field along (x, y, z) = (−0.62, 0.00, 0.79), and the shear in a plane that contains the field. The hydrostatic coefficient, which is the polarisation that an equal pressure on all sides gives, is 3.2 pC/N in size.", "For comparison, the crystal was relaxed again and calculated wholly in PBEsol, with a U of 6.2 eV on Ni and 2.4 eV on V. Its volume there is 0.2% larger. Its gap on the k-mesh is then 2.56 eV. That gives a largest longitudinal e of 1.17 C/m² and d of 6.8 pC/N. That relaxation, and any run in PBEsol with phonons or Berry phases, count in this record's times, but not in its values."]}, "run_times": {"this_property": ["r²SCAN+U finite-difference Γ-point phonons with their ground state (22 atoms, 60 k-points, spin-polarised): 14 min on 16 vCPUs (Intel Xeon).", "r²SCAN+U single point with Berry-phase polarisation, 48 runs (22 atoms, spin-polarised): from 9 s (72 k-points) to 1.9 min (120 k-points) on 16 vCPUs, summing to 34 min.", "HSE06 single point (22 atoms, 20 k-points, spin-polarised): 57 s on 16 vCPUs (Intel Xeon).", "HSE06 DFPT permittivity and Born charges with their ground state (22 atoms, 20 k-points, further k-points of its own for the field's response, spin-polarised): 5.2 min on 32 vCPUs (Intel Xeon).", "PBEsol+U single point (22 atoms, 40 k-points, spin-polarised): 21 s on 4 vCPUs (AMD EPYC).", "PBEsol+U single point (22 atoms, 144 k-points, spin-polarised): 18 s on 16 vCPUs (AMD EPYC).", "PBEsol+U relaxation (22 atoms, 40 k-points, spin-polarised, 6 steps): 17 s on 16 vCPUs (AMD EPYC).", "PBEsol+U single point with band energies, 3 runs (22 atoms, 144 k-points, spin-polarised): from 20 s (bands at 20 k-points) to 39 s (bands at 110 k-points) on 16 vCPUs (AMD EPYC), summing to 86 s.", "PBEsol+U DFPT Γ-point phonons, permittivity and Born charges with their ground state (22 atoms, 60 k-points, further k-points of its own for the field's response, spin-polarised): 3.7 min on 16 vCPUs (Intel Xeon).", "PBEsol+U single point with Berry-phase polarisation, 5 runs (22 atoms, 72 k-points, spin-polarised): 39 to 40 s each on 4 vCPUs (Intel Xeon), summing to 3.3 min.", "PBEsol+U single point with Berry-phase polarisation, 4 runs (22 atoms, 72 k-points, spin-polarised): 12 to 23 s each on 16 vCPUs, summing to 67 s.", "Together these used 18 vCPU-hours."]}}